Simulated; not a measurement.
{"formula": "AlPS4", "space_group": "P-42c", "property": "point defect", "of": {"defect": "F on S's site"}, "method": {"name": "r²SCAN+rVV10 supercell at one k-point, searched from several starting structures in PBEsol, corrected for its size, and set against HSE06's band edges", "program": "VASP 6.6.1, with our DFT code for the band edges and the permittivity, and pydefect 0.10.1 for the correction", "known_error": "Twenty donors' levels were 0.15 eV from measured ones on average, but the seven deeper than 0.1 eV were 0.4 off and the worst 1.4; formation energies were 0.5 eV off for Schottky and Frenkel pairs, nearly all in halides, and a like calculation of neutral oxygen vacancies was 0.8 eV off."}, "notes": ["Charges from +1 to −1 were calculated, in a supercell of 48 atoms whose images lie 11.4 Å apart. There, at one mean-value k-point, away from Γ, VASP relaxed ten defect structures with PBEsol, and then, with r²SCAN+rVV10, the best at each charge that the defect held. A relaxation stops, often at its first step in the second functional, once it is predicted to gain under 4 meV more in the first or 8 meV in the second, and that gain is counted. One that runs out of steps may have up to 50 meV left. The size correction (after Kumagai and Oba) uses a static permittivity of 4.8 to 5.8 by axis.", "F₂ is taken as no richer than at 1000 K and 1 bar, and all else is at 0 K.", "The remaining notes are on the crystal's structure and ground state.", "The gap in r²SCAN+rVV10 is typically 20 to 30% too narrow, by our tests."], "caution": "Some of these results are doubtful; see the notes after them.", "values": {"host_band_gap_eV": 3.73, "stable_charges": [1, 0, -1], "transition_levels": [{"charges": "+1/0", "above_valence_band_eV": 0.77, "below_conduction_band_eV": 2.96}, {"charges": "0/-1", "above_valence_band_eV": 1.95, "below_conduction_band_eV": 1.78}], "formation_energy_with_fermi_level_at_valence_band_top_eV": {"+1": 1.14, "0": 1.91, "-1": 3.85}, "formation_energy_with_fermi_level_in_mid_gap_eV": 1.91, "growth_for_these_energies": {"favours_the_defect": "most", "chemical_potentials_from_elements_at_0_K_eV": {"F": -4.15, "S": -0.11}, "in_equilibrium_with": ["solid AlF₃ from the Materials Project", "solid Al₄(P₂S₆)₃ from the Materials Project"]}, "unpaired_electrons": {"+1": 0, "0": 1, "-1": 0}, "capture_of_a_carrier": {"charge_before": -1, "captures": "hole", "zero_phonon_line_eV": 1.95, "relaxation_energy_eV": 0.91, "mean_phonon_energy_meV": 32, "huang_rhys_factor": 28.8, "classical_barrier_to_nonradiative_capture_eV": 0.3, "emission_peak_if_radiative_eV": 1.04, "emission_width_at_300_K_eV": 0.54}}, "structure": {"cell": {"a": 5.678, "c": 8.967}, "sites": [["Al", "2a", 0, 0, 0.25], ["P", "2b", 0.5, 0, 0.25], ["S", "8n", 0.2042, 0.2764, 0.6235]], "relaxed_in": "r²SCAN+rVV10", "starting_structure": "a calculated one from the Materials Project"}, "ground_state": {"method": "r²SCAN+rVV10", "program": "our DFT code", "energy_above_hull_meV_per_atom": 0, "magnetic_order": "none"}, "notes_on_the_results": {"notes": ["Aligned by the mean electrostatic potential, HSE06's valence-band top lies 0.45 eV below r²SCAN+rVV10's, and its conduction-band bottom 0.34 eV above r²SCAN+rVV10's, whose gap is 2.94 eV with the supercell's settings. Unless it is said below, a deep level stays put while those edges move, so its depth changes by that edge's shift.", "At a charge of +1, it has 1 Al at 1.80 Å and 1 P at 1.98 Å, where S had 1 P at 2.06 Å and 1 Al at 2.26 Å, and lies 0.6 Å off the site. At a charge of 0, with one unpaired electron and 60% of the atoms' spin on one P and one S, it has 1 Al at 1.68 Å, where S had 1 P at 2.06 Å and 1 Al at 2.26 Å (of which 1 P is now 2.80 Å away), and lies 0.8 Å off the site. At a charge of −1, it has 1 Al at 1.70 Å, where S had 1 P at 2.06 Å and 1 Al at 2.26 Å (of which 1 P is now 2.87 Å away), and lies 1.2 Å off the site.", "At a charge of −1 the defect can capture a hole from the valence-band top, which frees 1.95 eV. The atoms then move, by 7.6 amu^½ Å in mass-weighted distance, and give 0.91 eV to phonons, so the emission peaks at 1.04 eV. Of that relaxation, 0.10 eV is the correction for the cell's size, mostly for the ions' polarisation beyond it. The motion and its forces are only those within the cell. By the forces that set off that motion, the phonons' mean energy is 32 meV, and so the Huang–Rhys factor is 29. That makes the band 0.40 eV wide at half its height in the cold, and 0.54 eV at 300 K. The two states' parabolas cross 0.30 eV up, which is the classical barrier to capture without light. Any error in HSE06's gap passes into these energies. Stiff modes rule the phonons' mean energy, so the Huang–Rhys factor is a lower bound. In our tests in GaN, this method's emission peaks were 0.15 to 0.9 eV too low.", "Only the nearest neighbours are listed, so longer bonds may be left out. HSE06 often makes so wide a gap too narrow, by a few tenths of an eV or, in the widest, by over 2 eV, so levels may lie further from one edge or both than is given, and one just inside the true gap may be missed. The edges' error also passes into the formation energies of charged states, and of those with a shallow or localised carrier."]}, "run_times": {"this_property": ["Our DFT code, r²SCAN single point, 2 runs (12 atoms): 7 s (36 k-points) and 13 s (150 k-points) on 4 vCPUs (AMD EPYC).", "Our DFT code, r²SCAN single point with band energies, 4 runs (12 atoms): from 8 s (64 k-points, bands at 4 k-points) to 15 s (36 k-points, bands at 44 k-points) on 4 vCPUs (AMD EPYC), summing to 43 s.", "Our DFT code, HSE06 single point with band energies (12 atoms, 32 k-points, bands at 2 k-points): 41 s on 16 vCPUs (AMD EPYC).", "Our DFT code, r²SCAN DFPT Γ-point phonons, permittivity and Born charges with their ground state (12 atoms, 36 k-points, further k-points of its own for the field's response): 16 s on 16 vCPUs (AMD EPYC).", "pydefect, finite-size charge corrections, 10 runs: 2 to 3 s each on 4 vCPUs, summing to 27 s.", "Its runs, timed or not, include those on the perfect crystal, and any on an element, but not those behind its hull of competing phases."]}}